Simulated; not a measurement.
{"formula": "Lu2Si2O7", "space_group": "C2/m", "property": "vacancy", "of": {"defect": "O vacancy", "site": ["O", "2c", 0, 0, 0.5], "charge": 0}, "method": {"name": "r²SCAN supercell, relaxed in a fixed cell", "program": "dft", "known_error": "In 25 pure metals the vacancy's energy was 0.3 eV from the measured one on average and up to 1.1 eV off, and O's in twelve oxides 0.8 eV and up to 1.9; no alloy or metallic compound was checked, and of magnetic compounds only two oxides, whose O vacancies were 0.3 and 0.9 eV too high."}, "notes": ["It is in a supercell of 88 atoms that repeats every 10.4 Å.", "In the compound the chemical potential of O is at most its element's, and wherever it is lower, the vacancy costs less by as much.", "Only the neutral defect was calculated, though in a crystal with a gap a charged one may cost less.", "An element's sites are numbered in the order in which the structure lists them.", "The remaining notes are on the crystal's structure and ground state.", "The gap in r²SCAN is typically 20 to 30% too narrow, by our tests."], "values": {"formation_energy_with_its_atom_put_in_its_element_eV": 5.95, "the_same_with_no_atom_moved_eV": 6.71, "element_as": "O₂ molecules", "change_of_net_moment_muB": 0.0}, "structure": {"cell": {"a": 6.758, "b": 8.83, "c": 4.727, "beta": 102.08}, "sites": [["Lu", "4g", 0, 0.3075, 0], ["Si", "4i", 0.22, 0, 0.4114], ["O", "2c", 0, 0, 0.5], ["O", "4i", 0.3846, 0, 0.7154], ["O", "8j", 0.2362, 0.1516, 0.2197]], "relaxed_in": "r²SCAN", "starting_structure": "a measured one from the Crystallography Open Database"}, "ground_state": {"method": "r²SCAN", "program": "dft", "energy_above_hull_meV_per_atom": 0, "magnetic_order": "none"}, "notes_on_the_results": {"notes": ["Of the sites that DFT relaxed, the cheapest is O1.", "Relaxing moves the nearest atoms: 2 Si by 0.32 Å inwards on average. The distances that shorten by 0.4 Å or more, to under 3.6 Å, are 1 Si–Si from 3.25 to 2.62 Å and 2 O–Si from 4.00 to 3.51 Å.", "The crystal's gap in r²SCAN is 5.31 eV, and the vacancy leaves 2.0 electrons in it, about 0.9 eV above the valence band.", "A learned potential (PET-OMat) gave DFT its first guesses, and found no other low minimum by pushing the atoms around this vacancy. From the undistorted crystal, DFT reached the same energy. Also relaxed: O2, 0.44 eV higher (its largest move is Si's 0.24 Å and its highest filled level lies about 1.9 eV above the valence band); O3, 0.58 eV higher (its largest move is Si's 0.21 Å and its highest filled level lies about 1.8 eV above the valence band)."]}, "run_times": {"this_property": ["The learned potential PET-OMat, relaxations of a supercell with a vacancy (87 atoms, 3 defect positions): 54 s on 16 vCPUs (AMD EPYC).", "r²SCAN relaxation in a fixed cell, 5 runs (9 k-points): from 92 s (88 atoms, 4 steps) to 8.5 min (87 atoms, 8 steps) on 16 vCPUs (AMD EPYC), summing to 19 min.", "r²SCAN single point, 12 runs (87 atoms): from 33 s (16 k-points) to 3.2 min (9 k-points, spin-polarised) on 16 vCPUs (AMD EPYC), summing to 21 min.", "r²SCAN single point, 2 runs (11 atoms): 3 s (72 k-points) and 5 s (128 k-points) on 4 vCPUs (AMD EPYC).", "Together these used 11 vCPU-hours.", "Its runs, timed or not, include those on the perfect crystal, but not any shared ones behind its element's energy."]}}